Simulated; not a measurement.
{"formula": "LiNd2HO3", "space_group": "Immm", "property": "effective masses", "method": {"name": "r²SCAN without spin–orbit coupling or phonons, as the bare bands' conductivity masses, averaged over each edge's carriers at 300 K", "program": "Our DFT code and BoltzTraP2 26.3.1", "known_error": "We have no test with 4f electrons in the core, and in our tests against HSE06 with spin–orbit coupling, r²SCAN's mean masses were 8% off for the electrons of 12 semiconductors and 13% off for the holes of nine, which were mostly too light."}, "notes": ["A carrier's mass is the harmonic mean over directions.", "The distance to the next band is the least at one k-point, among the states within 0.1 eV of the edge.", "Real 4f levels, which are left out, can lie within the gap, and then take the place of a band edge.", "Values are capped at 50 mₑ. A heavier mass is only rough, and the interpolation's noise can make it far too light.", "Coordinates of k are in the reciprocal axes of the conventional cell.", "The remaining notes are on the crystal's structure and ground state.", "Nd is calculated as trivalent, with its 4f electrons held in the core, so their moment and levels are left out. Its PAW file is pslibrary's, regenerated with an added f projector that was set by agreement with VASP.", "The gap in r²SCAN is usually too narrow, but the 4f levels that are left out, above all Pr's and Tb's, can really lie inside a wide gap, and make the real one narrower still."], "values": {"electron_mass_mₑ": 0.54, "electron_masses_by_direction_mₑ": {"along a": 0.42, "along b": 0.49, "along c": 0.89}, "electron_density_of_states_mass_mₑ": 0.86, "effective_density_of_conduction_states_at_300_K_per_cm3": 2e+19, "conduction_bottom_at": "near k = (0, 0, 0.5)", "distance_to_the_next_conduction_band_eV": 0.84, "hole_mass_mₑ": 0.94, "hole_masses_by_direction_mₑ": {"along a": 0.62, "along b": 0.64, "along c": "over 50"}, "hole_density_of_states_mass_mₑ": 2.5, "effective_density_of_valence_states_at_300_K_per_cm3": 9.8e+19, "valence_top_at": "zone-boundary point k = (0, 0.5, 0.5)", "distance_to_the_next_valence_band_eV": 1.33}, "structure": {"cell": {"a": 3.488, "b": 3.685, "c": 12.669}, "sites": [["Li", "2a", 0, 0, 0], ["Nd", "4i", 0, 0, 0.3642], ["O", "2d", 0.5, 0, 0.5], ["O", "4i", 0, 0, 0.176], ["H", "2b", 0, 0.5, 0.5]], "relaxed_in": "r²SCAN", "starting_structure": "a calculated one from the Materials Project"}, "ground_state": {"method": "r²SCAN", "program": "our DFT code", "energy_above_hull_meV_per_atom": 0, "magnetic_order_without_4f_moments": "none"}, "notes_on_the_results": {"notes": ["Holes, whose edge lies at the zone-boundary point k = (0, 0.5, 0.5): 0.62 mₑ along a, 0.64 along b and 130 along c, with a harmonic mean of 0.94. Their density-of-states mass, with all bands and valleys, is 2.49 mₑ. At the edge's own wavevector, the next band lies 1.45 eV lower. Among the states within 0.1 eV of the edge, that vertical distance falls to about 1.33 eV."]}, "run_times": {"this_property": ["Our DFT code, r²SCAN single point with band energies, 6 runs (7 atoms, 144 k-points): from 4 s (bands at 130 k-points) to 9 s (bands at 320 k-points) on 4 vCPUs (AMD EPYC), summing to 42 s.", "BoltzTraP2, band interpolation and Boltzmann transport (7 atoms, 2 bands, 581 irreducible k-points): 7 s on 4 vCPUs (Intel Xeon).", "Together these used 3.3 vCPU-minutes."]}}